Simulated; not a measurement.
{"formula": "C8H7Br2NO", "space_group": "P2_1/c", "property": "band gap", "method": {"name": "HSE06, without phonons or spin–orbit coupling, but for the values that name the coupling", "program": "dft", "known_error": ""}, "notes": ["Coordinates of k are in the reciprocal axes of the conventional cell."], "values": {"band_gap_eV": 2.94, "gap_type": "indirect", "valence_top_at": "zone-boundary point k = (0.5, 0, 0)", "conduction_bottom_at": "zone-boundary point k = (0.5, 0.5, 0)", "least_direct_gap_eV": 2.97, "least_direct_gap_at": "zone-boundary point k = (0.5, 0, 0)", "band_gap_with_spin_orbit_eV": 2.94}, "structure": {"cell": {"a": 8.896, "b": 10.035, "c": 9.561, "beta": 91.15}, "sites": [["C", "4e", 0.1222, 0.073, 0.3369], ["C", "4e", 0.1681, 0.5347, 0.9157], ["C", "4e", 0.1774, 0.2004, 0.3652], ["C", "4e", 0.2515, 0.7305, 0.573], ["C", "4e", 0.2733, 0.5192, 0.0262], ["C", "4e", 0.2789, 0.2169, 0.4742], ["C", "4e", 0.3208, 0.6365, 0.1072], ["C", "4e", 0.3332, 0.1101, 0.5577], ["H", "4e", 0.1228, 0.6325, 0.8923], ["H", "4e", 0.1419, 0.2148, 0.803], ["H", "4e", 0.1289, 0.7341, 0.5738], ["H", "4e", 0.2841, 0.6978, 0.4687], ["H", "4e", 0.2912, 0.6578, 0.6498], ["H", "4e", 0.4664, 0.0488, 0.7168], ["H", "4e", 0.4707, 0.2223, 0.689], ["O", "4e", 0.4169, 0.6295, 0.2023], ["N", "4e", 0.4362, 0.1298, 0.6599], ["Br", "4e", 0.0193, 0.5513, 0.3129], ["Br", "4e", 0.3539, 0.1097, 0.0109]], "relaxed_in": "r²SCAN+rVV10", "starting_structure": "a measured one from the Crystallography Open Database"}, "ground_state": {"method": "r²SCAN+rVV10", "program": "dft", "energy_above_hull_meV_per_atom": 274, "band_gap_eV": 2.21, "magnetic_order": "none"}, "notes_on_the_results": {"notes": ["Spin–orbit coupling doesn't change the gap in r²SCAN on this structure, and so is taken not to change HSE06's.", "The remaining notes are on the crystal's structure and ground state.", "Its volume ends 5% smaller than in the measured structure from which it began. The calculation leaves out thermal and zero-point expansion."]}, "run_times": {"this_property": ["HSE06 single point with band energies (76 atoms, 12 k-points, bands at 6 k-points): 47 s on 32 vCPUs (Intel Xeon).", "r²SCAN single point, 2 runs (76 atoms): 14 s (16 k-points) and 16 s (54 k-points) on 16 vCPUs.", "r²SCAN single point with band energies, 3 runs (76 atoms, 16 k-points): from 21 s (bands at 25 k-points) to 42 s (bands at 61 k-points) on 16 vCPUs (Intel Xeon), summing to 94 s.", "r²SCAN+SOC single point with band energies (76 atoms, 16 k-points, with a search for the band edges over many further k-points): 53 s on 16 vCPUs (AMD EPYC).", "Together these used 72 vCPU-minutes.", "Of these, the runs added for a study of the band edges with spin–orbit coupling (methods run: r²SCAN, r²SCAN+SOC) used 47 vCPU-minutes.", "A calculation may also rest on runs that weren't added for it."]}}